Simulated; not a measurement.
{"material": "amorphous La₀.₉Ti₀.₁O₁.₅₅ on GaN", "family": "amorphous insulators on GaN and silicon carbide", "design": {"channel": "GaN", "host": "La", "guest": "Ti", "share": 0.1, "nitrogen": 0}, "what": "one cell of amorphous La₀.₉Ti₀.₁O₁.₅₅", "formula": "La32Ti4O56", "method": "Quenched from the melt with the learned potential PET-MAD, which also gave the vibrations, and relaxed with its cell in r²SCAN (our DFT code). The gap with vibrations is from one snapshot, so its difference from the gap at rest is noisy. A gap is at Γ. It passes over one filled level for every 20 anions, and up to as many empty ones that are spread over fewer than ten atoms. The optical permittivity is from r²SCAN in VASP.", "check_against_measurements": {"summary": "Barriers for holes were compared with 18 photoemission values from three groups, mostly of simple oxides on GaN. A change of insulator within one group's values was 0.63 eV off, against 1.03 eV for predicting no change, but among the metal oxides alone it was hardly better than predicting no change. Barriers for electrons failed the same check (1.6 eV off, no better than no change), and oxynitrides, the interface's own dipole and the other properties are unchecked.", "properties": {"barrier for holes": {"bar": "missed, with an error in a change of 0.63 eV, where 0.5 was allowed and predicting no change gives 1.03", "least_change_taken_as_resolved": "0.65 eV"}}, "failed": {"barrier for electrons": "an error in a change of 1.63 eV, against a bar of 0.50 and 1.60 for predicting no change"}}, "known_limit": "Against 12 measured cases on GaN and SiC, ten of this method's conduction edges were within about 0.8 eV, as often high as low. MgO's was about 3 eV too low, and that of an oxide of Al and Ti 1.5 eV too high. So a change in the barrier for electrons between insulators was no better than predicting none.", "caveats": ["By our own rule, a cell is partly crystallised if its cations' strongest Bragg peak is over half a perfect crystal's. Glassy ones have 0.15 to 0.4 of it, and some lie between.", "The hybrid's gaps of these glasses can miss those of real films by about 2 eV either way. Silica's is 9.9 eV against a measured 8.9 (Afanas'ev and Stesmans, 2000), and MgO's barriers on GaN are 2.3 eV for holes and 0.1 for electrons, against a measured 1.2 and 2.8 (Supardan and colleagues, 2019)."], "quench_ps": 14.1, "partly_crystallised": false, "density_g_cm3": 6.016, "optical_permittivity_zz": 4.348, "gap_ev": {"r2scan": 3.795, "hse06": 4.812, "dielectric_dependent_pbe0": 5.379, "dielectric_dependent_pbe0_with_vibrations": 5.077}, "cations": {"La": {"anions_around": 6.688, "median_bond_angstrom": 2.473}, "Ti": {"anions_around": 4.5, "median_bond_angstrom": 1.844}}, "largest_force_left_ev_angstrom": 0.024, "structure_from_learned_potential": {"lattice_angstrom": [[11.454, 0.0, 0.0], [0.0, 11.454, 0.0], [0.0, 0.0, 11.454]], "sites_fractional": [["La", 0.6314, 0.5817, 0.98], ["O", 0.306, 0.0019, 0.8774], ["O", 0.6411, 0.4858, 0.1797], ["La", 0.1766, 0.8948, 0.0017], ["La", 0.7862, 0.3398, 0.1528], ["O", 0.8091, 0.4559, 0.3997], ["La", 0.5962, 0.0831, 0.3186], ["O", 0.8526, 0.0816, 0.7843], ["O", 0.432, 0.9506, 0.3679], ["O", 0.4251, 0.2015, 0.6007], ["O", 0.6567, 0.9757, 0.5134], ["La", 0.0495, 0.7731, 0.2385], ["O", 0.1142, 0.7054, 0.0516], ["O", 0.9393, 0.1876, 0.2669], ["La", 0.0303, 0.5623, 0.4723], ["La", 0.4605, 0.3751, 0.1622], ["O", 0.7333, 0.9104, 0.2798], ["La", 0.4734, 0.3823, 0.7732], ["La", 0.0816, 0.3859, 0.2158], ["O", 0.2724, 0.305, 0.7756], ["O", 0.7586, 0.9616, 0.0112], ["La", 0.1065, 0.432, 0.7384], ["O", 0.2403, 0.8908, 0.2109], ["O", 0.6098, 0.242, 0.82], ["O", 0.9193, 0.714, 0.3864], ["O", 0.9758, 0.2754, 0.6682], ["O", 0.8653, 0.7469, 0.1351], ["La", 0.234, 0.9148, 0.4485], ["La", 0.438, 0.8133, 0.1899], ["La", 0.5949, 0.1189, 0.9882], ["La", 0.8555, 0.9092, 0.4659], ["Ti", 0.9803, 0.1132, 0.6927], ["O", 0.9328, 0.5121, 0.1789], ["O", 0.1588, 0.5828, 0.2996], ["La", 0.8807, 0.2773, 0.4737], ["O", 0.4719, 0.4897, 0.6056], ["O", 0.5063, 0.9952, 0.1325], ["La", 0.0545, 0.7792, 0.7104], ["La", 0.3299, 0.0937, 0.1986], ["La", 0.3244, 0.6327, 0.6064], ["O", 0.3897, 0.4535, 0.3665], ["O", 0.8897, 0.0904, 0.5552], ["O", 0.3862, 0.607, 0.1752], ["La", 0.7899, 0.3339, 0.8179], ["O", 0.6288, 0.7541, 0.1156], ["O", 0.0089, 0.9624, 0.1418], ["O", 0.5838, 0.9954, 0.8082], ["O", 0.7199, 0.3443, 0.6198], ["O", 0.2087, 0.48, 0.5662], ["La", 0.626, 0.1413, 0.6329], ["La", 0.7634, 0.6218, 0.2916], ["Ti", 0.3185, 0.5851, 0.3136], ["O", 0.3568, 0.7786, 0.9913], ["O", 0.7844, 0.6922, 0.8748], ["O", 0.6511, 0.4946, 0.7986], ["O", 0.2564, 0.4024, 0.125], ["O", 0.9638, 0.5726, 0.6763], ["La", 0.269, 0.0999, 0.7172], ["La", 0.218, 0.2651, 0.9686], ["La", 0.7432, 0.6178, 0.6689], ["La", 0.9414, 0.6043, 0.9892], ["O", 0.0072, 0.8825, 0.8793], ["O", 0.146, 0.739, 0.5286], ["O", 0.3592, 0.8734, 0.6266], ["O", 0.2199, 0.634, 0.7807], ["O", 0.4008, 0.2144, 0.0367], ["O", 0.595, 0.7618, 0.7058], ["O", 0.133, 0.1513, 0.1205], ["O", 0.0346, 0.9466, 0.366], ["O", 0.075, 0.3624, 0.4106], ["O", 0.0938, 0.4485, 0.9417], ["La", 0.9429, 0.0758, 0.9803], ["La", 0.2902, 0.2991, 0.462], ["La", 0.7624, 0.8836, 0.8088], ["Ti", 0.0519, 0.0747, 0.2597], ["O", 0.1881, 0.1186, 0.3541], ["O", 0.6513, 0.6475, 0.4678], ["O", 0.0837, 0.1447, 0.8355], ["O", 0.1027, 0.0073, 0.6363], ["O", 0.6742, 0.225, 0.4316], ["O", 0.8013, 0.2159, 0.9921], ["La", 0.5368, 0.8198, 0.5094], ["La", 0.6036, 0.4217, 0.4653], ["O", 0.8628, 0.809, 0.6446], ["La", 0.4426, 0.8555, 0.8184], ["O", 0.7959, 0.4582, 0.9833], ["La", 0.2709, 0.5835, 0.9912], ["Ti", 0.7492, 0.8562, 0.1311], ["O", 0.6208, 0.2288, 0.165], ["O", 0.4171, 0.2262, 0.3171], ["O", 0.3669, 0.712, 0.3981], ["O", 0.4504, 0.4793, 0.9566]]}, "structure_after_r2scan": {"lattice_angstrom": [[11.296, 0.145, 0.263], [0.145, 11.419, -0.017], [0.263, -0.017, 11.847]], "sites_fractional": [["La", 0.6299, 0.6007, 0.943], ["O", 0.3077, 0.009, 0.8798], ["O", 0.6307, 0.4625, 0.2629], ["La", 0.1807, 0.8919, 0.9963], ["La", 0.7768, 0.3238, 0.1691], ["O", 0.807, 0.4921, 0.4651], ["La", 0.596, 0.0881, 0.3118], ["O", 0.8521, 0.0894, 0.7846], ["O", 0.4135, 0.961, 0.3621], ["O", 0.4154, 0.2288, 0.5876], ["O", 0.6441, 0.9942, 0.499], ["La", 0.0511, 0.7755, 0.2341], ["O", 0.1128, 0.7009, 0.0458], ["O", 0.9446, 0.1985, 0.2625], ["La", 0.025, 0.5644, 0.4802], ["La", 0.4604, 0.377, 0.1586], ["O", 0.7264, 0.9112, 0.2738], ["La", 0.4913, 0.3842, 0.7508], ["La", 0.0844, 0.3758, 0.2283], ["O", 0.2898, 0.3119, 0.7888], ["O", 0.7632, 0.9527, 0.0134], ["La", 0.1097, 0.4189, 0.7412], ["O", 0.2394, 0.8938, 0.1901], ["O", 0.614, 0.2413, 0.8263], ["O", 0.9263, 0.714, 0.3834], ["O", 0.9582, 0.2853, 0.6682], ["O", 0.867, 0.7376, 0.1503], ["La", 0.2058, 0.9309, 0.4612], ["La", 0.4361, 0.8073, 0.1782], ["La", 0.5931, 0.1129, 0.9867], ["La", 0.8396, 0.8926, 0.4667], ["Ti", 0.983, 0.1286, 0.6885], ["O", 0.9179, 0.4851, 0.201], ["O", 0.1523, 0.5863, 0.3034], ["La", 0.8753, 0.2789, 0.4728], ["O", 0.508, 0.5284, 0.5983], ["O", 0.5098, 0.9885, 0.1327], ["La", 0.0397, 0.7435, 0.7329], ["La", 0.3306, 0.0913, 0.1981], ["La", 0.3203, 0.6295, 0.5982], ["O", 0.372, 0.4536, 0.3689], ["O", 0.8806, 0.0897, 0.564], ["O", 0.3834, 0.6009, 0.171], ["La", 0.794, 0.3318, 0.836], ["O", 0.6335, 0.7435, 0.1135], ["O", 0.9989, 0.9631, 0.1385], ["O", 0.5914, 0.9881, 0.8067], ["O", 0.688, 0.3057, 0.6019], ["O", 0.2123, 0.47, 0.5721], ["La", 0.6701, 0.1177, 0.6562], ["La", 0.7608, 0.6174, 0.3081], ["Ti", 0.3135, 0.5869, 0.31], ["O", 0.3646, 0.7713, 0.9831], ["O", 0.8312, 0.6867, 0.886], ["O", 0.6748, 0.4851, 0.7834], ["O", 0.2545, 0.4, 0.1196], ["O", 0.9648, 0.5595, 0.6772], ["La", 0.2856, 0.1119, 0.7177], ["La", 0.2248, 0.2617, 0.9702], ["La", 0.7348, 0.6108, 0.6374], ["La", 0.9381, 0.5837, 0.014], ["O", 0.0171, 0.8944, 0.8675], ["O", 0.1385, 0.7484, 0.5511], ["O", 0.3622, 0.8806, 0.6293], ["O", 0.2217, 0.6244, 0.7772], ["O", 0.4022, 0.21, 0.0415], ["O", 0.6113, 0.7348, 0.7803], ["O", 0.1347, 0.1419, 0.1119], ["O", 0.0263, 0.9488, 0.3606], ["O", 0.0658, 0.3649, 0.4183], ["O", 0.0896, 0.4442, 0.9391], ["La", 0.947, 0.0713, 0.9712], ["La", 0.2747, 0.2873, 0.4577], ["La", 0.7727, 0.8683, 0.8223], ["Ti", 0.0464, 0.0736, 0.2481], ["O", 0.1767, 0.1241, 0.3387], ["O", 0.68, 0.7261, 0.4696], ["O", 0.0825, 0.1622, 0.8192], ["O", 0.1303, 0.0701, 0.6034], ["O", 0.7096, 0.243, 0.3674], ["O", 0.8075, 0.2132, 0.9973], ["La", 0.5137, 0.8455, 0.4881], ["La", 0.5794, 0.3896, 0.4503], ["O", 0.8551, 0.8036, 0.6451], ["La", 0.4432, 0.8537, 0.813], ["O", 0.7682, 0.46, 0.0027], ["La", 0.2737, 0.5765, 0.9821], ["Ti", 0.7497, 0.8495, 0.1334], ["O", 0.6103, 0.222, 0.1516], ["O", 0.4215, 0.2318, 0.3147], ["O", 0.3622, 0.7135, 0.3894], ["O", 0.4591, 0.4822, 0.9392]]}, "run_times": ["r²SCAN and HSE06 on the channel's crystal in our DFT code (4 atoms): 11 s on 16 vCPUs (Intel Xeon).", "melt, quench and vibrations of the glass with PET-MAD, 6 runs (92 atoms): 1,781 to 1,910 s each on 4 vCPUs (AMD EPYC).", "r²SCAN relaxation of the glass in our DFT code, 6 runs (92 atoms): 167 to 620 s each on 16 vCPUs (AMD EPYC).", "levels of the glass in our DFT code, once with HSE06 and twice with dielectric-dependent PBE0, 6 runs (92 atoms): 241 to 458 s each on 16 vCPUs (AMD EPYC, Intel Xeon).", "melt and quench of the insulator on the channel with PET-MAD, 10 runs (274 atoms): 964 to 1,993 s each on 16 vCPUs (AMD EPYC).", "r²SCAN relaxation of the stack in our DFT code, 10 runs (364 atoms): 532 to 1,155 s each on 16 vCPUs (AMD EPYC, Intel Xeon)."]}